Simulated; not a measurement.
{"formula": "Ba3Pt4In7", "space_group": "C2/m", "property": "plasma frequency and Fermi velocity", "method": {"name": "r²SCAN", "program": "The DFT code and BoltzTraP2 26.3.1", "known_error": "In our tests on 28 metals, its plasma frequencies missed the measured ones by 13% in the median and were mostly too high, most of all in the magnets Fe and FeSn, at 1.7 and 2.6 times the measured."}, "notes": ["BoltzTraP2 interpolated the bands from 3554 irreducible k-points. The sums over the Fermi surface are at 300 K, without spin–orbit coupling. The plasma frequency is Drude's, unscreened. All electrons are taken to have one mean free path λ, which isn't calculated. Correlations that make electrons heavier are left out."], "structure": {"cell": {"a": 17.424, "b": 4.655, "c": 10.326, "beta": 122.96}, "sites": [["Ba", "2a", 0, 0, 0], ["Ba", "4i", 0.3082, 0, 0.2968], ["Pt", "4i", 0.1201, 0, 0.8475], ["Pt", "4i", 0.3396, 0, 0.7153], ["In", "2c", 0, 0, 0.5], ["In", "4i", 0.1627, 0, 0.4306], ["In", "4i", 0.3213, 0, 0.9715], ["In", "4i", 0.4955, 0, 0.7095]], "relaxed_in": "r²SCAN", "starting_structure": "a calculated one from the Alexandria database"}, "values": {"plasma_frequency_eV": 3.16, "rms_fermi_velocity_1e5_m_per_s": 4.83, "resistivity_times_mean_free_path_1e-16_ohm_m2": 25.5, "lowest_plasma_frequency_eV": 2.41, "highest_plasma_frequency_eV": 4.15, "resistivity_times_mean_free_path_along_best_axis_1e-16_ohm_m2": 15.4, "resistivity_times_mean_free_path_along_worst_axis_1e-16_ohm_m2": 42.7}, "ground_state": {"method": "r²SCAN", "program": "dft", "energy_above_hull_meV_per_atom": 60, "magnetic_order": "none"}, "notes_on_the_results": {"notes": ["The plasma frequency is 4.15 eV along b, 2.62 at 22° from [101] and 2.41 at 11° from [10−1], with a root mean square of 3.16. On their own k-mesh, these sums have 0.41 states per eV and atom at the Fermi level.", "The resistivity times λ is 15.4 × 10⁻¹⁶ Ω m² along b, 34.6 at 24° from [101] and 42.7 at 9° from [10−1], with a harmonic mean of 25.5."]}, "run_times": {"this_property": ["r²SCAN single point with band energies, 12 runs (14 atoms, 135 k-points): from 18 s (bands at 69 k-points) to 82 s (bands at 1,185 k-points) on 16 vCPUs, summing to 11 min.", "BoltzTraP2, band interpolation and Boltzmann transport, 4 runs (14 atoms, 9 bands): from 4 s (69 irreducible k-points) to 10 s (1,256 irreducible k-points) on 4 vCPUs (AMD EPYC), summing to 22 s.", "BoltzTraP2, band interpolation and Boltzmann transport (14 atoms, 9 bands, 3,554 irreducible k-points): 27 s on 32 vCPUs (AMD EPYC).", "Together these used 3.1 vCPU-hours."]}}